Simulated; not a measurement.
{"formula": "C16H10O2S", "space_group": "P-1", "property": "orbital make-up of the electronic states", "method": {"name": "r²SCAN+rVV10, with Löwdin's projections of the states", "program": "our DFT code", "known_error": "In our tests on 61 crystals, our DFT code and VASP agreed within 0.05 eV on a centre and 1 point on a share nine times in ten, but another choice of orbitals often changes a share by 10 to 60% of itself, and typically moves a centre by 0.1 eV, or by 0.3 for an early metal's d and 0.7 for a metal's p."}, "notes": ["Our DFT code projects the states on free atoms' orbitals, made orthogonal by Löwdin's method, and our own script averages over energy, so counts and shares are approximate.", "A shell's centre is the mean energy of the middle 80% of its filled states, over all its element's atoms, and its marks are the means around their 10% and 90% points. Its count includes its share of the bonds, so a formally empty shell has one too.", "What a shell has below the lowest energy that is counted, as in the 2s bands of N, O and F, is left out, so its count can be short.", "Energies are from the valence-band top, and states are counted down to −12 eV. A shell may have gaps between its marks, so its centre is a mean and needn't be a level. Weight in a distant band can pull a mark far out, and the centre too.", "The shares of the highest filled and the lowest empty state are means over any states that are degenerate with them. Those within 0.3 eV can differ, since a flatter band nearby can outweigh that state.", "The rest of the states lies in shells that aren't named, such as most elements' outer s, or in no orbital, as between the atoms."], "caution": "The crystal's structure or ground state is in some doubt; see the notes after the results.", "values": {"filled_shells": {"C 2p": {"electrons_per_atom": 2.8, "centre_eV": -4.79, "lower_mark_eV": -9.5, "upper_mark_eV": -1.0}, "H 1s": {"electrons_per_atom": 0.7, "centre_eV": -5.64, "lower_mark_eV": -9.7, "upper_mark_eV": -2.9}, "O 2p": {"electrons_per_atom": 4.6, "centre_eV": -3.39, "lower_mark_eV": -6.7, "upper_mark_eV": -0.2}, "S 3p": {"electrons_per_atom": 3.8, "centre_eV": -2.9, "lower_mark_eV": -7.1, "upper_mark_eV": -0.2}}, "shares_within_0.3_eV_of_the_valence_band_top_percent": {"O 2p": 39, "C 2p": 38, "S 3p": 18, "H 1s": 1, "the rest": 4}, "shares_within_0.3_eV_of_the_conduction_band_bottom_percent": {"C 2p": 60, "O 2p": 30, "S 3p": 7, "the rest": 3}, "shares_of_the_highest_filled_state_percent": {"C 2p": 49, "S 3p": 39, "O 2p": 11, "the rest": 1}, "shares_of_the_lowest_empty_state_percent": {"C 2p": 62, "O 2p": 28, "S 3p": 7, "the rest": 3}}, "structure": {"cell": {"a": 7.609, "b": 8.244, "c": 9.839, "alpha": 74.84, "beta": 91.44, "gamma": 86.02}, "sites": [["C", "2i", 0.0124, 0.3021, 0.1271], ["C", "2i", 0.0782, 0.2292, 0.9109], ["C", "2i", 0.1003, 0.7477, 0.1301], ["C", "2i", 0.1341, 0.2539, 0.0391], ["C", "2i", 0.1539, 0.3151, 0.5319], ["C", "2i", 0.1657, 0.6738, 0.9153], ["C", "2i", 0.1811, 0.16, 0.5027], ["C", "2i", 0.2229, 0.6976, 0.044], ["C", "2i", 0.2575, 0.4446, 0.4702], ["C", "2i", 0.3119, 0.1332, 0.4123], ["C", "2i", 0.3316, 0.9697, 0.3785], ["C", "2i", 0.3881, 0.4198, 0.3796], ["C", "2i", 0.4161, 0.9187, 0.7746], ["C", "2i", 0.4185, 0.2641, 0.35], ["C", "2i", 0.4423, 0.7675, 0.7429], ["C", "2i", 0.4777, 0.9437, 0.2792], ["H", "2i", 0.0544, 0.3241, 0.2263], ["H", "2i", 0.0525, 0.3353, 0.6022], ["H", "2i", 0.1015, 0.0576, 0.549], ["H", "2i", 0.1464, 0.767, 0.2295], ["H", "2i", 0.1755, 0.1952, 0.8423], ["H", "2i", 0.2735, 0.2378, 0.0696], ["H", "2i", 0.2384, 0.5671, 0.4913], ["H", "2i", 0.3134, 0.9397, 0.8436], ["H", "2i", 0.3616, 0.6782, 0.0764], ["H", "2i", 0.464, 0.525, 0.3327], ["O", "2i", 0.2359, 0.8572, 0.4246], ["O", "2i", 0.4982, 0.8075, 0.2504], ["S", "2i", 0.3162, 0.598, 0.8077]], "relaxed_in": "r²SCAN+rVV10", "starting_structure": "a measured one from the Crystallography Open Database"}, "ground_state": {"method": "r²SCAN+rVV10", "program": "our DFT code", "energy_above_hull_meV_per_atom": 233, "magnetic_order": "none"}, "notes_on_the_results": {"notes": ["The remaining notes are on the crystal's structure and ground state.", "Its volume ends 7% smaller than in the measured structure from which it began. The calculation leaves out thermal and zero-point expansion.", "In our tests on crystals of molecules, so narrow a gap in r²SCAN+rVV10 was typically 25 to 40% narrower than HSE06's, which may itself be too narrow."]}, "run_times": {"this_property": ["Our DFT code, r²SCAN+rVV10 single point with density of states (58 atoms, 48 k-points, 336-point k-mesh for the density of states): 1.7 min on 16 vCPUs (AMD EPYC)."]}}